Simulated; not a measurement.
{"formula": "LiCa2NSe", "space_group": "P4/mmm", "property": "relaxed structure and formation energy", "method": {"name": "r²SCAN", "program": "dft", "known_error": "On compounds other than oxides and halides in our tests, it missed measured formation enthalpies by 0.06 eV per atom and volumes by 1.6% on average. Its competing phases and elements may have used any of our builds. Put on one zero, their energies agreed within 0.13 meV per atom in nine of ten, but about one magnetic run in fifty ended in another state."}, "notes": ["A learned potential took the relaxation's first steps, and DFT finished it. No distortion of lower symmetry was looked for, except any that an order of spins or orbitals brings, so the crystal may be unstable against one.", "The hull is built from a list of measured and predicted phases of these elements, in the same method. Most of those were relaxed by a learned potential and then loosely by DFT, which in a few left the potential's cell as it was.", "The formation energy is relative to bcc Li, fcc Ca, N₂ molecules and trigonal Se.", "Our list of phases has no other structure of this formula, so none was compared.", "The gap in r²SCAN is typically 20 to 30% too narrow, by our tests."], "values": {"formation_energy_eV_per_atom": -1.405, "energy_above_hull_meV_per_atom": 0, "cohesive_energy_eV_per_atom": 4.02, "band_gap_eV": 1.2, "gap_is_direct": true, "least_direct_gap_eV": 1.2, "density_g_per_cm3": 3.24, "volume_Å3_per_atom": 18.43, "magnetic_order": "none", "dimensions_of_bonding": 3, "is_polar": false, "nearest_neighbours_Å": {"Li–N": 2.0, "Ca–N": 2.4, "Ca–Se": 3.13}, "neighbours": {"Li": "2 N at 2.00 Å (180° apart)", "Ca": "2 N at 2.40 Å (180° apart), 4 Li at 3.13 Å and 4 Se at 3.13 Å [CaN₂Se₄ octahedron, angles 80 to 100°]", "N": "2 Li at 2.00 Å (180° apart) and 4 Ca at 2.40 Å", "Se": "8 Ca at 3.13 Å"}, "shortest_distances_of_other_pairs_Å": {"Ca–Ca": 3.39}, "lowest_mixture_of_other_formulas": [{"formula": "Ca6N2Se3", "space_group": "R-3c", "share_of_atoms": 0.55, "formation_energy_eV_per_atom": -1.735, "structure_is_by_analogy": true}, {"formula": "LiCaN", "space_group": "Pnma", "share_of_atoms": 0.3, "formation_energy_eV_per_atom": -0.776, "structure_is_from": "the Materials Project"}, {"formula": "Li2Se", "space_group": "Fm-3m", "share_of_atoms": 0.15, "formation_energy_eV_per_atom": -1.429, "structure_is_from": "the Materials Project"}], "energy_above_that_mixture_meV_per_atom": -3}, "structure": {"cell": {"a": 4.795, "c": 4.01}, "sites": [["Li", "1a", 0, 0, 0], ["Ca", "2e", 0, 0.5, 0.5], ["N", "1b", 0, 0, 0.5], ["Se", "1c", 0.5, 0.5, 0]], "relaxed_in": "r²SCAN", "before_relaxation": {"source": "a calculated one from the Alexandria database", "space_group": "P4/mmm", "cell": {"a": 4.824, "c": 4.043}, "sites": [["Li", "1a", 0, 0, 0], ["Ca", "2e", 0, 0.5, 0.5], ["N", "1b", 0, 0, 0.5], ["Se", "1c", 0.5, 0.5, 0]]}}, "notes_on_the_results": {"notes": ["Through its 2 N and 4 Se, Ca shares faces with 4 Ca, edges with 4 Ca, and corners with 14 Ca (Ca–N/Se–Ca 114 to 180°). That count leaves out Li.", "The relaxed crystal is itself among the listed phases, one from OQMD.", "No moments survive from a start with parallel spins.", "The band gap is direct, at Γ."]}, "run_times": {"relaxation_and_ground_state": ["The learned potential PET-MAD, first guess at the structure, which DFT may not use (5 atoms): 10 s on 4 vCPUs (Intel Xeon).", "r²SCAN single point, 2 runs (5 atoms): 3 s (96 k-points, spin-polarised) and 4 s (384 k-points) on 4 vCPUs (AMD EPYC).", "r²SCAN relaxation (5 atoms, 96 k-points, 4 steps): 5 s on 4 vCPUs (AMD EPYC).", "r²SCAN single point with band energies, 2 runs (5 atoms, 96 k-points): 3 s (bands at 3 k-points) and 6 s (bands at 77 k-points) on 4 vCPUs (AMD EPYC).", "Together these used 2.1 vCPU-minutes."]}}